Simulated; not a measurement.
{"formula": "SrCo4In2Ge4", "space_group": "I-42m", "property": "spin–orbit splittings at the band edges", "method": {"name": "r²SCAN with spin–orbit coupling", "program": "dft", "known_error": "In our tests on 11 semiconductors with no atom heavier than tellurium, r²SCAN's split-off energies were typically 5% under the measured ones (in Carrier and Wei, arXiv:cond-mat/0403409), while its gaps are usually too narrow, and its spin splittings have had only one test against measurement (Sakano et al., arXiv:1205.3005)."}, "notes": ["The bands, and so the gap, were made self-consistent with spin–orbit coupling, with no atom moved.", "Coordinates of k are in the reciprocal axes of the conventional cell.", "The remaining notes are on the crystal's structure and ground state.", "r²SCAN puts the magnetic metals Cr, Fe and Co too low in energy beside many of their compounds, so one that has been made can seem unstable, most of all where that element is among its competing phases.", "In an intermetallic compound, boride, carbide or silicide of a transition metal, the gap in r²SCAN can be too wide as well as too narrow."], "values": {"r²SCAN_gap_without_the_coupling_eV": 0.27, "r²SCAN_gap_with_the_coupling_eV": 0.27, "valence_top_at": "near k = (0.57, 0.39, 0)", "conduction_bottom_at": "near k = (0.44, 0.02, 0.37)", "valence_spin_splitting_meV": 32, "valence_spin_splitting_coefficient_α_eV_Å": 0.18, "conduction_spin_splitting_meV": 4, "conduction_spin_splitting_coefficient_α_eV_Å": 0.1}, "structure": {"cell": {"a": 6.658, "c": 8.243}, "sites": [["Sr", "2a", 0, 0, 0], ["Co", "8i", 0.1466, 0.1466, 0.399], ["In", "4c", 0, 0.5, 0], ["Ge", "8i", 0.1888, 0.1888, 0.6938]], "relaxed_in": "r²SCAN", "starting_structure": "a calculated one, made by putting other elements into a structure from the Materials Project or the Crystallography Open Database and relaxing it with the learned potential PET-OMat"}, "ground_state": {"method": "r²SCAN", "program": "dft", "energy_above_hull_meV_per_atom": 27, "magnetic_order": "none"}, "notes_on_the_results": {"notes": ["Without the coupling, neither edge is a threefold level that lies clear of the other bands, so no split-off energy is given.", "Spins at the valence edge: the band's two branches lie 32 meV apart. The edge lies 0.128 Å⁻¹ from the zone-boundary point k = (0.5, 0.5, 0), where time reversal makes them meet, and 3.7 meV higher than the band there. Near that point they part by 2αk, with a linear coefficient α of 0.18 eV Å along [1 1 0] and next to nothing across it. The edge was found in a direction in which α is under 0.05 eV Å. The spins keep mostly to one axis, along [1 −1 0]. Their component along it makes up 100% of their squared length, with each direction of k weighted by its splitting squared. The points that are equivalent to it, or nearly, have other axes, and over them all the share is 50%. Rashba's pattern makes up 51% of the spins' squared length, with the same weights.", "Spins at the conduction edge: the band's two branches lie 3.6 meV apart. The edge lies 0.114 Å⁻¹ from the zone-boundary point k = (0.5, 0, 0.5), where time reversal makes them meet, and 1.3 meV lower than the band there. Near that point they part by 2αk, with a linear coefficient α of 0.10 eV Å along [0 1 0], under 0.05 roughly along [3 0 −2], and next to nothing at right angles to both. The edge was found in a direction in which α is under 0.05 eV Å. The spins point towards the point or away from it, in a radial pattern. Their component along any one axis makes up at most 86% of their squared length, with each direction of k weighted by its splitting squared. The points that are equivalent to it, or nearly, have other axes, and over them all the share is 43%. Rashba's pattern makes up 5% of the spins' squared length, with the same weights."]}, "run_times": {"this_property": ["r²SCAN+SOC single point with band energies (11 atoms, 5×5×5 k-mesh, with a search for the band edges over many further k-points): 38 s on 16 vCPUs (AMD EPYC)."]}}